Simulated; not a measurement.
{"formula": "HfCoSb", "space_group": "F-43m", "property": "relaxed structure and ground state", "method": {"name": "LAK", "program": "VASP 6.6.1", "in_general": "The crystal is relaxed with density functional theory in VASP, a plane-wave PAW code, using LAK, a meta-GGA functional, with spin. DFT starts from a learned potential's guess (PET-MAD or PET-OMat) where that lies near the starting structure, and from the starting structure too where the guess goes far. A few collinear magnetic orders are tried wherever a moment survives, and the relaxation keeps the starting symmetry unless such an order lowers it. All this is at 0 K, for perfectly ordered crystals, without zero-point energy, spin–orbit coupling, a Hubbard U or long-range dispersion forces. VASP gives the energies, forces and stresses, and our own optimiser moves the atoms and the cell, with the stress corrected for the finite cutoff."}, "values": {"volume_Å3_per_atom": 19.0, "density_g_per_cm3": 10.47, "formation_energy_eV_per_atom": -0.485, "band_gap_eV": 1.4, "least_direct_gap_eV": 2.04, "magnetic_order": "none"}, "structure": {"cell": {"a": 6.109}, "sites": [["Hf", "4a", 0, 0, 0], ["Co", "4c", 0.25, 0.25, 0.25], ["Sb", "4b", 0.5, 0.5, 0.5]], "relaxed_in": "LAK", "starting_structure": "a calculated one from the Open Quantum Materials Database", "before_relaxation": {"space_group": "F-43m", "cell": {"a": 6.026}, "sites": [["Hf", "4a", 0, 0, 0], ["Co", "4c", 0.25, 0.25, 0.25], ["Sb", "4b", 0.5, 0.5, 0.5]]}}, "notes_on_the_results": {"notes": ["Relaxed HfCoSb: space group F-43m, 3 atoms in the primitive cell, 19.00 Å³ per atom, 10.47 g/cm³", "Neighbours: Hf has 4 Co at 2.65 Å and 6 Sb at 3.05 Å. Co has 4 Hf at 2.65 Å and 4 Sb at 2.65 Å. Sb has 4 Co at 2.65 Å and 6 Hf at 3.05 Å.", "Formation energy: −0.485 eV per atom, from hcp Hf (space group P6_3/mmc), ferromagnetic fcc Co (space group Fm-3m; LAK puts this form 66 meV per atom lower than hcp Co) and rhombohedral Sb (space group R-3m).", "Magnetism: no moments survive from a start with parallel spins.", "Band gap (LAK): 1.40 eV, indirect, from L to X. The least direct gap is 2.04 eV, at X."]}, "run_times": {"this_calculation": ["The learned potential PET-OMat, first guess at the structure, which DFT may not use (3 atoms): 12 s on 4 vCPUs (AMD EPYC).", "VASP, LAK single point, 2 runs (3 atoms): 87 s (7×7×7 k-mesh) and 1.7 min (5×5×5 k-mesh, spin-polarised, light settings) on 4 vCPUs (Intel Xeon).", "The learned potential PET-OMat, finite-difference Hessian to precondition DFT's relaxation (3 atoms): 8 s on 4 vCPUs (AMD EPYC).", "VASP, LAK relaxation (3 atoms, 5×5×5 k-mesh, 3 steps): 3.4 min on 4 vCPUs (Intel Xeon).", "VASP, LAK single point with band energies (3 atoms, 6×6×6 k-mesh, bands at 55 k-points): 3.5 min on 4 vCPUs (Intel Xeon).", "Together these used 42 vCPU-minutes."]}}